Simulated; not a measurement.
{"fragment": "TaHCp", "formula": "TaC5H6", "abbreviations": {"Cp": "cyclopentadienyl, C5H5"}, "face": "ε-TaN(10-11)", "about": "Part of a network of reactions for the thermal atomic layer deposition of TaN on itself. The slab was cut from the crystal at rev-vdW-DF2's lattice (a = 5.210, c = 2.913 Å), and is 9.2 Å thick, with its lowest 58% of atoms held and N outermost. In rev-vdW-DF2 it had the lowest surface energy of 12 endings with the film's own formula, of 4 low-index faces that aren't polar, each in its smallest cell. In rev-vdW-DF2's tests of this slab with Cl, CO and an adatom, a finer k-mesh than the energies' moved an energy of adsorption by up to 0.02 eV (0.7%), a wider cell (where the site was the same) by 0.006 eV (0.3%), and more held layers by 0.03 eV (1.1%), where the percentages are of those energies' mean size. Vibrations are taken on a rigid slab, so by the reduced mass the stretch of a bond to one of its N, other than H's, can be a quarter or more too low. The film is taken to be this form of the crystal, though it may grow in another, or be amorphous.", "method": "Plane-wave PAW DFT. rev-vdW-DF2 made the structures and vibrations, from starts that learned potentials proposed, and r²SCAN+rVV10, optB88-vdW and RPBE are single points on those structures. optB88-vdW is close kin to rev-vdW-DF2, so their agreement shows little, and RPBE has no dispersion, so it binds large fragments too weakly. A star marks what is adsorbed. Each fragment is alone in its cell on a clean face, where a film that grows is crowded and rough. Energies are electronic, with no zero-point energy unless they say so. The slab is Ta48N48, with its lowest 56 atoms held, in a cell of 1.12 nm² by 25 Å, with a dipole correction. Its k-mesh is 2×2 shifted for structures and 3×3 shifted for energies, which are extrapolated from a Gaussian smearing of 0.2 eV. Each energy had a search for lower electronic states. rev-vdW-DF2's also tested for a magnet, and the other methods have spin only where it found one. Free molecules and solids were relaxed in rev-vdW-DF2 too, in cells and meshes of their own, and each method has one cutoff for them and the slab. Atoms count as bonded within 1.22 times the sum of their covalent radii plus 0.1 Å, and hollows of different stacking aren't told apart. Wavenumbers are with the slab held still, so by the reduced mass the stretch of a bond to one of its atoms is too low, by up to about half where that atom is much the lighter.", "search": "The learned potential PET-MAD relaxed 112 starts, which were made by docking it at random sites. It then tried 96 changes to the lowest. Another learned potential relaxed 144 more starts. DFT relaxed 4 of the proposed structures.", "known_errors": ["Against 9 binding energies of H, O and small molecules on Ru, Rh and Ir, derived from measurements, the mean absolute error was 0.33 eV (29% of the mean size) in rev-vdW-DF2, 0.49 (43%) in r²SCAN+rVV10, 0.33 (29%) in optB88-vdW and 0.29 (25%) in RPBE. In rev-vdW-DF2, all of them were too strong. RPBE's error is mostly that of NH₃ and two alkanes, which it binds too weakly or not at all. In rev-vdW-DF2, 7 differences between them of over 0.2 eV (0.61 on average) were 25% off, and 100% had the right sign. So rev-vdW-DF2 missed our pass mark (0.2 eV and 25%, with differences under 50% off and 85% right in sign). Trends between faces are barely tested. No measured case had a halogen, a precursor or a large ligand, or was on Mo or a compound.", "In all 26 whole reactions that were checked against tabulated enthalpies (of metal halides, carbonyls and RuO₄), all four methods put the way from the gaseous precursor to the film too far uphill, by a mean 1.6 to 1.9 eV a molecule (47% to 57% of the mean size). Their spread doesn't show this error, and how it's shared among the steps is unknown.", "A random 75 early fragments were searched again, about three times as hard and from another seed. In rev-vdW-DF2 that found a state over 0.1 eV lower (3% of a mean formation energy) in 6 of them, by at most 0.8 eV. The larger ones among them had had about 50 to 65 starts on PET-MAD, where later ones have 112."], "first_starts_that_became_something_else_on_PET-MAD": {"Ta(Cp)* + H*": 6, "TaH2(cyclo[CCHCHCHCH])*": 4, "Ta(CpH)*": 2, "TaH(cyclo[CCHCHCHCH])* + H*": 1}, "formation_energy_eV": {"reaction": "Ta(solid) + 5 CH4(g) → TaH(Cp)* + 7 H2(g)", "rev-vdW-DF2": 3.05, "r²SCAN+rVV10": 3.53, "optB88-vdW": 2.98, "RPBE": 4.52, "range": "1.54 eV, 44% of their mean size (0.55 eV without RPBE)", "signs": "agree"}, "in_rev-vdW-DF2": {"bonded": "Ta to 2 N and 4 Ta; H to 1 Ta", "bonds_to_the_slab_Å": {"Ta1–N(s)": [2.1, 2.14], "Ta1–Ta(s)": [2.83, 2.94, 3.18, 3.21], "H12–Ta(s)": [1.95]}, "own_bonds_Å": {"Ta1–C2": 2.41, "Ta1–C4": 2.4, "C2–C4": 1.43, "Ta1–C6": 2.39, "C4–C6": 1.43, "Ta1–C8": 2.4, "C6–C8": 1.43, "Ta1–C10": 2.42, "C2–C10": 1.42, "C8–C10": 1.42, "Ta1–H12": 1.9}, "bader_charge_e": 0.46, "bader_charges_e": {"Ta1": 1.42, "C2": -0.16, "C4": -0.14, "C6": -0.17, "C8": -0.16, "C10": -0.14}, "work_function_eV": {"clean": 4.28, "with_it": 3.94}, "d_band_centre_of_the_bonded_atoms_when_clean_eV": 0.95, "largest_move_of_a_slab_atom_Å": 0.17, "wavenumbers_cm-1": "37 48 70 122 135 154 297 319 327 554 590 593 777 784 794 823 831 866 873 989 997 1046 1050 1103 1241 1256 1343 1353 1407 1413 1451 3124 3136 3147 3154 3160", "structure_Å": "Ta1 0.00 0.00 1.04; C2 -0.62 0.22 3.36; H3 -1.53 0.73 3.64; C4 0.67 0.81 3.20; H5 0.90 1.86 3.33; C6 1.59 -0.20 2.81; H7 2.67 -0.08 2.68; C8 0.87 -1.44 2.76; H9 1.30 -2.41 2.52; C10 -0.48 -1.18 3.11; H11 -1.29 -1.91 3.12; H12 0.15 1.89 1.03; Ta(s) -1.78 0.11 -1.29; Ta(s) 0.21 -2.53 -0.87; Ta(s) 0.19 2.64 -0.77; N(s) 0.28 0.59 -0.95; Ta(s) 2.37 0.00 -0.50; N(s) -1.28 -1.44 0.11"}, "run_times": ["a search for a fragment's poses with the learned potential PET-MAD (108 atoms): 935 s on 16 vCPUs (Intel Xeon).", "relaxations with a learned potential, and not DFT (108 atoms): 24 s on one shared H100.", "rev-vdW-DF2 relaxation of a slab, 5 runs (96 to 108 atoms): 72 to 1,248 s each on 16 vCPUs (AMD EPYC, Intel Xeon).", "rev-vdW-DF2 single point on a slab, with a search for lower electronic states, 3 runs (96 to 108 atoms): 51 to 1,167 s each on 16 vCPUs (AMD EPYC, Intel Xeon).", "r²SCAN+rVV10 single point on a slab, with a search for lower electronic states, 2 runs (96 to 108 atoms): 293 to 514 s each on 16 vCPUs (AMD EPYC, Intel Xeon).", "optB88-vdW single point on a slab, with a search for lower electronic states, 2 runs (96 to 108 atoms): 78 to 292 s each on 16 vCPUs (AMD EPYC, Intel Xeon).", "RPBE single point on a slab, with a search for lower electronic states, 2 runs (96 to 108 atoms): 105 to 153 s each on 16 vCPUs (AMD EPYC, Intel Xeon).", "rev-vdW-DF2 force constants of an adsorbate by finite differences in the DFT code, 2 runs (108 atoms): 799 to 885 s each on 16 vCPUs (AMD EPYC)."]}